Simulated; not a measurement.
{"formula": "YFeSb2", "space_group": "P4/nmm", "property": "Bader charges", "method": {"name": "r²SCAN, with Bader's analysis of the density", "program": "our DFT code", "known_error": "In our tests on over 100 crystals, our DFT code's and VASP's mean charges of an element differed by 0.01 e in the median, and by about 0.3 e at most, in perchlorates, where our DFT code's match a calculation with all the electrons."}, "notes": ["Sites are numbered by element in the order of the structure's list, and are given only where an element's atoms differ by 0.05 e or more.", "A Bader charge is not an oxidation state: in a salt it's usually smaller, and in an alloy it also counts how the atoms share the space.", "Our own script averages the atoms' charges, and gives any maximum of the density on a bond between two like atoms of a non-metal or metalloid to those atoms.", "Electrons between the atoms, as in an electride, count as an atom's unless the density has a maximum there.", "The values leave out spin–orbit coupling.", "The remaining notes are on the crystal's structure and ground state.", "r²SCAN puts the magnetic metals Cr, Fe and Co too low in energy beside many of their compounds, so one that has been made can seem unstable, most of all where that element is among its competing phases.", "In square sheets of Fe in tetrahedra, r²SCAN gives moments that are too large, and often a gap. Real crystals with such sheets are mostly metals, with smaller moments or, as in FeSe and LiFeAs, no magnetic order.", "r²SCAN can give a metal moments that are too large, or that the real one lacks, and can choose the wrong order."], "caution": "The crystal's structure or ground state is in some doubt; see the notes after the results.", "values": {"mean_charges_e": {"Y": 1.66, "Fe": 0.24, "Sb": -0.95}, "charges_of_unlike_sites_e": {"Sb1": -0.62, "Sb2": -1.28}, "mean_basin_volumes_Å3": {"Y": 16.3, "Fe": 15.4, "Sb": 30.3}}, "structure": {"origin_choice": 2, "cell": {"a": 4.181, "c": 10.576}, "sites": [["Y", "2c", 0.25, 0.25, 0.2652], ["Fe", "2a", 0.75, 0.25, 0], ["Sb", "2b", 0.75, 0.25, 0.5], ["Sb", "2c", 0.25, 0.25, 0.8367]], "relaxed_in": "r²SCAN", "starting_structure": "a calculated one from the Alexandria database"}, "ground_state": {"method": "r²SCAN", "program": "our DFT code", "energy_above_hull_meV_per_atom": 108, "magnetic_order": "ferromagnetic", "kind_of_order_is_decided_in_this_method": false}, "notes_on_the_results": {"notes": ["The remaining notes are on the crystal's structure and ground state.", "The magnetic order is undecided, since the lowest states are too close to rank with confidence."]}, "run_times": {"this_property": ["Our DFT code, r²SCAN single point with Bader charges (8 atoms, 576 k-points, spin-polarised): 1.9 min on 4 vCPUs (Intel Xeon)."]}}